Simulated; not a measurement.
{"formula": "SrCaCu2F8", "space_group": "I-4", "property": "orbital make-up of the electronic states", "method": {"name": "r²SCAN+U (U = 3 eV on Cu), with Löwdin's projections of the states", "program": "our DFT code", "known_error": "In our tests on eleven compounds of Cr to Ni, VASP's U, which acts on other orbitals than our DFT code's, gave the d states 1 to 9 points more of the valence edge, in one made the lowest empty state another band's, and moved the d states' centre up by up to 0.4 eV and the anion's p down by up to 0.6 in the five where those were compared, while another choice of orbitals often changes a share by 10 to 60% of itself."}, "notes": ["Our DFT code projects the states on free atoms' orbitals, made orthogonal by Löwdin's method, and our own script averages over energy, so counts and shares are approximate.", "A shell's centre is the mean energy of the middle 80% of its filled states, over all its element's atoms, and its marks are the means around their 10% and 90% points. Its count includes its share of the bonds, so a formally empty shell has one too.", "What a shell has below the lowest energy that is counted, as in the 2s bands of N, O and F, is left out, so its count can be short.", "Energies are from the valence-band top, and states are counted down to −12 eV. A shell may have gaps between its marks, so its centre is a mean and needn't be a level. Weight in a distant band can pull a mark far out, and the centre too.", "The U lowers the filled states of the shell that it acts on and raises the empty ones, so these figures depend on its size.", "The shares of the highest filled and the lowest empty state are means over any states that are degenerate with them. Those within 0.3 eV can differ, since a flatter band nearby can outweigh that state.", "The rest of the states lies in shells that aren't named, such as most elements' outer s, or in no orbital, as between the atoms. Most metals' empty p shells aren't projected on, so their neighbours' counts and shares take in part of that weight.", "The empty d shells of Sr and Ca are projected on for the shares, and not for the counts.", "The d shells of Sr and Ca are wide enough to take in part of the neighbours' states, so their weight in the filled states can be too high.", "The remaining notes are on the crystal's structure and ground state.", "In our tests on five chlorides and bromides, the gap in r²SCAN with a U was up to 1.5 eV too narrow. We have tested no fluoride, whose gap may be several eV too narrow.", "r²SCAN+U can choose the wrong magnetic order, or give one to a crystal that really has none."], "caution": "The crystal's structure or ground state is in some doubt; see the notes after the results.", "values": {"filled_shells": {"Cu 3d": {"electrons_per_atom": 9.1, "centre_eV": -2.28, "lower_mark_eV": -4.3, "upper_mark_eV": -0.3}, "F 2p": {"electrons_per_atom": 5.8, "centre_eV": -1.92, "lower_mark_eV": -3.7, "upper_mark_eV": -0.5}}, "shares_within_0.3_eV_of_the_valence_band_top_percent": {"F 2p": 56, "Cu 3d": 42, "the rest": 1}, "shares_within_0.3_eV_of_the_conduction_band_bottom_percent": {"Cu 3d": 78, "F 2p": 18, "the rest": 3}, "shares_of_the_highest_filled_state_percent": {"F 2p": 55, "Cu 3d": 43, "the rest": 1}, "shares_of_the_lowest_empty_state_percent": {"Cu 3d": 79, "F 2p": 18, "the rest": 3}}, "structure": {"cell": {"a": 5.521, "c": 10.681}, "sites": [["Sr", "2a", 0, 0, 0], ["Ca", "2c", 0, 0.5, 0.25], ["Cu", "2b", 0, 0, 0.5], ["Cu", "2d", 0, 0.5, 0.75], ["F", "8g", 0.1328, 0.291, 0.436], ["F", "8g", 0.1593, 0.783, 0.8077]], "relaxed_in": "r²SCAN+U (U = 3 eV on Cu)", "starting_structure": "a calculated one from the Alexandria database"}, "ground_state": {"method": "r²SCAN+U", "program": "our DFT code", "energy_above_hull_meV_per_atom": 75, "magnetic_order": "ferrimagnetic"}, "notes_on_the_results": {"notes": ["The remaining notes are on the crystal's structure and ground state.", "Its opposed Cu moments are equal, as in an antiferromagnet, and it counts as ferrimagnetic only because no symmetry relates their sites.", "The electrons with a U may settle in several states, and this is the lowest that a search found in this cell."]}, "run_times": {"this_property": ["Our DFT code, r²SCAN+U single point with density of states, 2 runs (12 atoms, 5×5×5 k-mesh, 12×12×12 k-mesh for the density of states, spin-polarised): 33 to 57 s each on 16 vCPUs (AMD EPYC).", "Of these, the runs added for the analysis of the shells (methods run: r²SCAN+U) used 8.8 vCPU-minutes.", "Of these, the runs added for the analysis of the band edges (methods run: r²SCAN+U) used 15 vCPU-minutes.", "A calculation may also rest on runs that weren't added for it."]}}